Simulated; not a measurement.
{"formula": "Hg3CdTe4", "space_group": "Pmn2_1", "property": "lattice thermal conductivity", "of": {"temperature_K": 600}, "method": {"name": "the phonons' Boltzmann equation with three-phonon, four-phonon and isotope scattering but none by electrons, and wave-like tunnelling between branches, on forces from r²SCAN+rVV10", "program": "The DFT code, phono3py 4.13 and FourPhonon 1.3, with our own scripts for the force constants", "known_error": "In our tests near 300 K, some in PBEsol, crystals that were too anharmonic for this method or had imaginary modes came out at 0.3 to 4 times the measured value."}, "notes": ["Hg and Cd are ordered here on sites with like surroundings, over which a real sample may mix them at random. The conductivity is the ordered model's. Scattering by disorder is left out, so the disordered alloy's may be several times lower, above all where it mixes unlike masses.", "An element's sites are numbered in the order in which the structure lists them.", "The supercells' electrons are smeared by 0.2 eV, which weakens any anomaly that comes from the Fermi surface.", "Wavevectors q are in the reciprocal axes of the conventional cell.", "The values leave out spin–orbit coupling."], "caution": "Some of these results are doubtful; see the notes after them.", "structure": {"cell": {"a": 9.207, "b": 7.975, "c": 7.572}, "sites": [["Hg", "2a", 0, 0.1663, 0], ["Hg", "4b", 0.25, 0.3329, 0.4989], ["Cd", "2a", 0, 0.8333, 0.5008], ["Te", "2a", 0, 0.1663, 0.626], ["Te", "2a", 0, 0.8331, 0.1271], ["Te", "4b", 0.2499, 0.6665, 0.6253]], "relaxed_in": "r²SCAN+rVV10", "starting_structure": "a calculated one from the Alexandria database"}, "values": {"conductivity_W_per_m_K": null}, "ground_state": {"method": "r²SCAN+rVV10", "program": "dft", "energy_above_hull_meV_per_atom": 10, "magnetic_order": "none"}, "notes_on_the_results": {"notes": ["The conductivity isn't settled, since in displacements as large as thermal motion's at 600 K the cubic forces are 38.2% of the harmonic ones, and we trust force constants of the lattice at rest only up to 30%. The fitted force constants give no imaginary phonon.", "Its phonons' widths are on average 23.7% of their frequencies, counting none as over 100%, where we trust this perturbation theory only up to 8%. Without four-phonon scattering, whose calculated rates are unsure once they are so high, the mean width would be 5.6%. The solution itself came to 0.25 W/(m K), as a mean over directions. That and the figures below may be far off, and count as no values. In our tests, crystals that were too anharmonic mostly came out at 0.4 to 0.9 times their measured conductivities, but CuI at 4 times. The force constants were fitted to the forces in 86 randomly displaced supercells, without the long-range forces of Born charges, which need a gap.", "By direction, the solution came to 0.25 W/(m K) along a, 0.24 along b and 0.26 along c.", "In r²SCAN+rVV10 the crystal has no gap, or one of under 0.1 eV. Heat that electrons carry, which is most of a good metal's, is left out, and so is their scattering of phonons. In our test, InAs, InSb and black phosphorus, whose calculated gaps are under 0.1 eV, came within 13% of their measured conductivities. Cu, TiC and θ-TaN came within 15% of the lattice's part in published calculations that have that scattering, but W was 4 times as high. Al was about 2 to 3.5 times as high as published even without it. TiN, HfN, TaC and NbC, which were checked for their high values, were 4 to 9 times as high as published lattice parts.", "The heat capacity is 1.19 MJ/(m³ K). In displacements as large as classical thermal motion's, the cubic forces are 38% of the harmonic ones. The strongest bonds set that figure, which says little of a loosely held atom. Over all the modes, most of which carry little heat, the phonons' widths are on average 23.7% of their frequencies, and would be 5.6% without four-phonon scattering. Four-phonon collisions make 55% of the scattering of those that carry the heat.", "Half of the heat is carried by phonons below 25 cm⁻¹, and nine tenths below 71, in a spectrum that reaches 153 and whose widest gap runs from 92 to 116. Half is carried by free paths of over 2.4 nm, in modes that hold 1.1% of the heat capacity. Half is carried by phonons that are faster than 1.2 km/s, and half by those that live longer than 1.2 ps. These medians follow whichever modes still carry the heat, so more scattering can raise them.", "By frequency, in steps of 10 cm⁻¹ from zero, the shares of the heat are 26, 21, 6, 5, 9, 12, 11, 5 and 4%, with 1% above 90. By branch, counted from the lowest at each wavevector, the first 6 carry 23, 19, 2, 1, 2 and 1%, and the other 42 together 53%.", "These are the 8 modes with the largest shares of the heat on this mesh of 441 wavevectors, each with its number of equivalent wavevectors, its frequency, speed and lifetime, and their joint share: branch 1 at q = (0, 1/7, 0), ×2, 7 cm⁻¹, 1.1 km/s, 46 ps, 3.7%; branch 1 at q = (0, 0, 1/9), ×2, 6 cm⁻¹, 1.1 km/s, 59 ps, 3.5%; branch 1 at q = (1/7, 0, 1/9), ×4, 9 cm⁻¹, 1.2 km/s, 25 ps, 3.2%; branch 2 at q = (0, 0, 1/9), ×2, 6 cm⁻¹, 1.1 km/s, 53 ps, 3.2%; branch 1 at q = (1/7, 0, 0), ×2, 6 cm⁻¹, 1.1 km/s, 42 ps, 3.0%; branch 2 at q = (1/7, 0, 0), ×2, 6 cm⁻¹, 1.2 km/s, 30 ps, 2.5%; branch 2 at q = (1/7, 0, 1/9), ×4, 10 cm⁻¹, 1.3 km/s, 12 ps, 1.9%; branch 2 at q = (0, 1/7, 0), ×2, 7 cm⁻¹, 1.1 km/s, 26 ps, 1.9%. The modes nearest Γ also stand for the longer waves that the mesh misses, so their shares, and those of the lowest frequencies, depend on the mesh. The four-phonon rates are sampled at random, so the lifetime and share of a mode that is scattered mostly that way can be far off.", "It would be the same with one isotope of each element, and the same by relaxation times, which treat every collision as resisting the flow. Tunnelling between modes gives 55% of it, or 0.14 W/(m K), which is left out of the shares of the heat above. Our own correction for the longest sound waves, which phono3py's mesh samples poorly, gives 6% of the conductivity. In grains of 100 nm, whose walls scatter every phonon, it is 0.24 W/(m K), or 96% as much. Of the heat in those grains, tunnelling aside, half is carried below 35 cm⁻¹ and nine tenths below 73, and the lowest three branches carry 37%. With the bulk crystal's tunnelling, the conductivity within such a grain is 0.24 W/(m K) along a, 0.22 along b and 0.24 along c. Tunnelling isn't calculated again for the mean values with one isotope of each element and in grains, but is held at 0.14 W/(m K). No value is given without four-phonon scattering, since it came out over three times as high or unphysical, as can happen where a mode has almost no three-phonon decay on the mesh.", "By the fitted force constants, the lowest optical mode at Γ is 14 cm⁻¹, moving the atoms mostly along a, with 69% of its kinetic energy on Hg (38% on Hg2 and 31% on Hg1) and 24% on Te (15% on Te3); and the lowest mode of the waves that double the cell, at q = (0, 1/2, 0), is 10 cm⁻¹, with 77% of its kinetic energy on Hg (46% on Hg2 and 31% on Hg1) and 23% on Te (19% on Te3). Under 40 cm⁻¹ the fit can be off by tens of cm⁻¹, and can hide a weak instability.", "At 600 K its phonons are strongly damped. Heat then also shifts their frequencies, which is left out, and can change the value by a third or more.", "A separate calculation of its harmonic spectrum, by frozen waves, found no imaginary mode at its own wavevectors.", "The remaining notes are on the crystal's structure and ground state.", "Another structure of this formula, one from the Materials Project in space group P-43m, lies 6 meV per atom below the crystal.", "The ground state's bands, in r²SCAN+rVV10, touch or overlap only slightly, and that functional can close a real gap."]}, "run_times": {"this_property": ["Drawing of randomly displaced supercells: 1 s on 4 vCPUs (AMD EPYC).", "r²SCAN+rVV10 single point, 90 runs: from 39 s (48 atoms, 12 k-points) to 4.6 min (80 atoms, 12 k-points) on 16 vCPUs, summing to 2.2 h.", "phono3py and FourPhonon, phonon Boltzmann transport with three-phonon scattering and randomly sampled four-phonon processes, after a fit of force constants to given forces (16 atoms, 441 three-phonon q-points): 2.5 min on 16 vCPUs (AMD EPYC).", "Together these used 35 vCPU-hours."]}}